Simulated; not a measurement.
{"subject": "A step of wet etching: the Si–H bond of Si(SiH₃)₃–H, attacked in water by H₂O₂ with HF, as an oxidant, with 3 further water molecules", "context": "The cluster is a free molecule that stands for one site of silicon, with no lattice to hold it. The etchant is met in mixtures of HF and H₂O₂. Clusters and etchants are crossed systematically, so this needn't be a workable etch, and one step's rate isn't a film's etch rate.", "cluster_smiles": "[SiH3][Si:1]([SiH3])([SiH3])[H:2]", "etchant_smiles": "[OH:3][OH:4].F", "numbered_atoms": "1 is the centre, 2 leaves it, and 3 or an atom like it attacks, and parts from 4. Protons on N, O, S and halogens are free to move, so the names are of the starting forms.", "total_charge": 0, "method": {"search": "A learned potential (OrbMol-v2), with a correction for the solvent that we fitted to DFT, searched at random for the complexes, intermediates and saddles, with protons passing directly or by way of the other molecules. It kept only paths on which the named etchant breaks the named bond, though a water may bind the centre too, and which leave the cluster's other bonds whole. So an attack by another of the molecules, on another bond or on a capping group may be faster. Most of that search ran on a quicker network that we taught to copy the potential, which then refined the lowest. A further search sought only a 1,2-shift, in which the oxidant's O binds one end of the bond, and the other end moves on to it as the oxidant splits. All structures are closed shells, so no path by way of radicals, or of the solid's own electrons and holes, was searched.", "structures_and_vibrations": "B3LYP-D4 in PySCF, in a C-PCM continuum of water with SMD's radii (but at least 2 Å for metals), then converged the lowest candidates, followed each saddle downhill to both its ends by relaxations in short steps, and gave the vibrations, by differences of its forces. Its basis is def2-SVP on H to F, and def2-TZVP on heavier atoms without the main groups' f functions, with diffuse functions on N, chalcogens and halogens. Every structure, vibration and energy here is from DFT or beyond. ", "energies": "Final energies are single points by PySCF, in the def2-TZVPD basis with density fitting, in SMD's continuum of water at 25 °C, with SMD18's radii for Br and I and at least 2 Å for each metal. Elements past Kr have def2's scalar-relativistic core potentials, and there is no other relativity, no spin–orbit coupling and no counterpoise correction. The second continuum is C-PCM, with 1.2 times the van der Waals radii (1.32 Å for H, and at least 2.4 Å for metals) and no surface tensions. The values in a vacuum are on the same structures. There most ions with two or more negative charges don't bind their last electrons, which only the basis holds in. CCSD(T) is a composite estimate of its basis limit in a vacuum, with ωB97M-V's solvation energy added: Hartree–Fock in quadruple zeta, MP2's correlation extrapolated from triple and quadruple zeta (both by PySCF), and Psi4's DLPNO-CCSD(T) less its local MP2 in triple zeta, with its normal cut-offs, but for a tight one on pairs and looser ones on triples. The bases are jun-cc-pV(n+d)Z for H, B to F and Al to Cl, cc-pwCVnZ for the d block, and aug-cc-pwCVnZ less its highest diffuse shell for the heavier p block, with core potentials from Cu on. The d block's outer cores and the heavier p block's d shells are correlated, and other cores are frozen. On 14 small reactions of ours, the local approximation was 0.014 eV (0.6% of their mean size) from canonical CCSD(T) on average, and at most 0.04 eV (3%), and bound every complex a little too weakly.", "charges_and_bond_orders": "Charges, Wiberg's bond orders (both in intrinsic atomic orbitals) and frontier levels are ωB97M-V's in SMD. Atoms are numbered by their lines in that point's own structure, and angles are in degrees.", "free_energies": "A free energy adds to each method's energy the zero-point and thermal terms of a rigid rotor and harmonic oscillator, with Grimme's free-rotor entropy for soft modes, at 1 mol/L. Each state is the lowest arrangement that was found for it, with no symmetry number or entropy of conformers, so values are for one bond. Changes of conformer and of hydrogen bonds, the moves of protons away from an intermediate's centre or within the reactants' and products' complexes, and a metal's uptake of water are all taken to be fast.", "barriers_and_rates": "The barrier is the largest rise in free energy along the path, from the separate reactants, their complex, or any intermediate that is reached before that rise's top. B3LYP-D4, with estimated thermal terms, judges which minima off the path are so reached. But where such a minimum seemed deep enough to raise the barrier, and its way in lay within about 30 kJ/mol of that top, ωB97M-V at 25 °C settles it for all methods. Every method's barrier is along the path that is lowest by ωB97M-V, which needn't be its own lowest. Rates are Eyring's, with no tunnelling or recrossing. The continuum is that of pure water at 25 °C at every temperature, which is a rough stand-in for a hot or concentrated bath, and its own entropy is counted in the energy. Bringing molecules together costs a gas's entropy here, so a barrier from the separate reactants probably grows too fast with temperature, by roughly 15 kJ/mol in 100 K, and these rates give no reliable activation energy."}, "known_errors": "These calculations missed their check against measurements, in every method. On 31 measured rates of molecules in water, ωB97M-V's barriers are 13 kJ/mol (17%) off on average, which is over a hundredfold in rate. It orders 49 of 53 clearly different pairs of molecules' rates rightly, but its differences are about as far off as the measured ones are large. Against 19 etch rates of Si, Ge and their compounds, each taken as one site's barrier, it's 27 kJ/mol (30%) off, and orders only 16 of 21 clear pairs rightly, so it doesn't predict selectivities. Its 22 activation energies are 30 kJ/mol (51%) too low on average. No molecule tested an oxidation, fluoride's attack on Si, or any bond of Si or Ge but Si–O, and nothing tested HfO₂, ZrO₂, a low-k film or any III–V compound but AlN. For Si–Si and Si–H bonds, ωB97M-V's barriers are 4 kJ/mol (5%) off on average against five etch rates of silicon, in baths with no oxidant. In our oxidations by peroxides, ωB97M-V is on average 14 kJ/mol (about 12% of the barrier) above CCSD(T) at 100 highest saddles whose O–O is over 1.7 Å, by up to 49, but on average level with it at 292 shorter ones. So a barrier with a long O–O is probably too high, and its choice between two mechanisms with unlike O–O lengths is unreliable. The products' complex is the lowest oxidised form that was found, which may lie further steps beyond the last saddle. In our own tests, three new searches in place of the one, with an earlier and less thorough way of following them up, moved 102 barriers by 4 kJ/mol (6%) on average, 13 of them by over 10, and by at most 26. Converging and vibrating the structures again in a triple-zeta basis on every atom moved 21 smaller cases' barriers by 1.2 kJ/mol (1.4%) on average, and by at most 4. The forces leave out the grid's response. Adding it, on a finer grid, moved 34 structures' free energies by 0.3 kJ/mol on average (0.4% of a typical barrier), and by at most 3.", "separate_reactants": {"about": "The zero of every level is the cluster alone at 1 mol/L, and the etchant together with its waters at 1 mol/L, each in the continuum. That leaves out the coming together of HF and H₂O₂ from a dilute bath, whose free energy is +10 kJ/mol by ωB97M-V at 1 mol/L, from three waters round each.", "cluster": {"centre": "Si2", "centre's_charge": -0.0, "centre's_neighbours": [{"atoms": "Si2–H8", "group": "H, which leaves", "length_ang": 1.491, "bond_order": 0.96, "charge": -0.09}, {"atoms": "Si2–Si1", "group": "SiH₃", "length_ang": 2.346, "bond_order": 1.0, "charge": 0.41, "angle_from_the_leaving_atom": 109}, {"atoms": "Si2–Si3", "group": "SiH₃", "length_ang": 2.346, "bond_order": 1.0, "charge": 0.41, "angle_from_the_leaving_atom": 109}, {"atoms": "Si2–Si4", "group": "SiH₃", "length_ang": 2.346, "bond_order": 1.0, "charge": 0.41, "angle_from_the_leaving_atom": 109}], "highest_filled_eV": -9.767, "lowest_empty_eV": 1.078}, "etchant_with_its_waters": {"molecules": "H₂O₂ + HF + 3 H₂O", "highest_filled_eV": -10.851}}, "mechanism": "oxidation in one step", "lowest_path_found": [{"point": "the reactants' complex", "molecules": "Si₄H₁₀ + H₂O₂ + HF + 3 H₂O", "free_energy_at_25_C_kJ_per_mol": {"ωB97M-V": 24.8, "PBE0-D3(BJ)": 23.8, "r²SCAN-D4": 25.2, "LC-ωPBE-D3(BJ)": 21.6, "ωB97M-V in C-PCM": 31.8}, "energy_without_thermal_terms_by_ωB97M-V_kJ_per_mol": -19.9, "centre": "Si2", "centre's_charge": -0.01, "centre's_neighbours": [{"atoms": "Si2–H5", "group": "H, which leaves", "length_ang": 1.485, "bond_order": 0.96, "charge": -0.1}, {"atoms": "Si2–Si1", "group": "SiH₃", "length_ang": 2.345, "bond_order": 1.0, "charge": 0.41, "angle_from_the_leaving_atom": 109}, {"atoms": "Si2–Si3", "group": "SiH₃", "length_ang": 2.345, "bond_order": 1.0, "charge": 0.41, "angle_from_the_leaving_atom": 110}, {"atoms": "Si2–Si4", "group": "SiH₃", "length_ang": 2.345, "bond_order": 1.0, "charge": 0.41, "angle_from_the_leaving_atom": 108}]}, {"point": "saddle 1", "what": "Between the two ends of its descents, Si2–O7 forms, H5–O7 forms, Si2–H5 breaks, O6–O7 breaks, H21 moves from O7 to O9, H22 moves from O9 to F8, H23 moves from F8 to O11 and H24 moves from O11 to O6.", "unstable_mode_per_cm": "555i", "that_mode_mostly_changes": ["H5–O7", "O6–O7"], "free_energy_at_25_C_kJ_per_mol": {"ωB97M-V": 146.0, "PBE0-D3(BJ)": 131.3, "r²SCAN-D4": 103.9, "LC-ωPBE-D3(BJ)": 164.2, "ωB97M-V in C-PCM": 152.8}, "energy_without_thermal_terms_by_ωB97M-V_kJ_per_mol": 104.4, "centre": "Si2", "centre's_charge": 0.3, "centre's_neighbours": [{"atoms": "Si2–H5", "group": "H, which leaves", "length_ang": 1.545, "bond_order": 0.71, "charge": -0.1}, {"atoms": "Si2–Si1", "group": "SiH₃", "length_ang": 2.417, "bond_order": 0.86, "charge": 0.27, "angle_from_the_leaving_atom": 90}, {"atoms": "Si2–Si3", "group": "SiH₃", "length_ang": 2.347, "bond_order": 0.96, "charge": 0.35, "angle_from_the_leaving_atom": 122}, {"atoms": "Si2–Si4", "group": "SiH₃", "length_ang": 2.345, "bond_order": 0.96, "charge": 0.36, "angle_from_the_leaving_atom": 122}, {"atoms": "Si2–O7", "group": "O(O)", "length_ang": 1.899, "bond_order": 0.37, "charge": -0.53, "hydrogen_bonds_accepted": 1, "angle_from_the_leaving_atom": 62}], "other_changing_bonds": [{"atoms": "H5–O7", "length_ang": 1.799, "bond_order": 0.16}, {"atoms": "O6–O7", "length_ang": 1.649, "bond_order": 0.74}, {"atoms": "O6–H24", "length_ang": 1.028, "bond_order": 0.64}, {"atoms": "F8–H22", "length_ang": 1.03, "bond_order": 0.53}, {"atoms": "O9–H22", "length_ang": 1.376, "bond_order": 0.28}, {"atoms": "O11–H24", "length_ang": 1.54, "bond_order": 0.19}]}, {"point": "the products' complex", "molecules": "Si₄H₁₀O + HF + 4 H₂O", "free_energy_at_25_C_kJ_per_mol": {"ωB97M-V": -380.2, "PBE0-D3(BJ)": -381.6, "r²SCAN-D4": -381.9, "LC-ωPBE-D3(BJ)": -384.4, "ωB97M-V in C-PCM": -380.3}, "energy_without_thermal_terms_by_ωB97M-V_kJ_per_mol": -431.4, "centre": "Si2", "centre's_charge": 0.48, "centre's_neighbours": [{"atoms": "Si2–H5", "group": "H(O), which leaves", "length_ang": 2.336, "bond_order": 0, "charge": 0.39}, {"atoms": "Si2–Si1", "group": "SiH₃", "length_ang": 2.354, "bond_order": 0.96, "charge": 0.37}, {"atoms": "Si2–Si3", "group": "SiH₃", "length_ang": 2.353, "bond_order": 0.96, "charge": 0.37}, {"atoms": "Si2–Si4", "group": "SiH₃", "length_ang": 2.348, "bond_order": 0.98, "charge": 0.39}, {"atoms": "Si2–O6", "group": "OH", "length_ang": 1.682, "bond_order": 0.73, "charge": -0.86, "hydrogen_bonds_accepted": 2}]}], "barrier": {"at_25_C_kJ_per_mol": {"ωB97M-V": 146.0, "PBE0-D3(BJ)": 131.3, "r²SCAN-D4": 103.9, "LC-ωPBE-D3(BJ)": 164.2, "ωB97M-V in C-PCM": 152.8}, "range_over_the_methods_kJ_per_mol": 60.3, "that_range_as_percent_of_ωB97M-V's_barrier": 41, "by_ωB97M-V_it_runs": "from the separate reactants to saddle 1", "its_parts_by_ωB97M-V_kJ_per_mol": {"energy_in_a_vacuum": 125.7, "the_continuum": -21.4, "zero_point_energy": -6.0, "thermal_enthalpy": 3.2, "minus_T_times_entropy": 44.4}, "the_same_rise_by_the_structures'_B3LYP-D4_kJ_per_mol": 135.8}, "rates": [{"celsius": 25, "barrier_by_ωB97M-V_kJ_per_mol": 146.0, "log10_of_the_rate_per_second_with_1_mol_per_L_of_etchant_with_its_parts_together": {"ωB97M-V": -12.8, "PBE0-D3(BJ)": -10.2, "r²SCAN-D4": -5.4, "LC-ωPBE-D3(BJ)": -16.0, "ωB97M-V in C-PCM": -14.0}}, {"celsius": 80, "barrier_by_ωB97M-V_kJ_per_mol": 155.0, "log10_of_the_rate_per_second_with_1_mol_per_L_of_etchant_with_its_parts_together": {"ωB97M-V": -10.1, "PBE0-D3(BJ)": -7.9, "r²SCAN-D4": -3.8, "LC-ωPBE-D3(BJ)": -12.7, "ωB97M-V in C-PCM": -11.1}}], "rival_saddles": [{"between_the_same_states_as": "saddle 1", "point": "saddle 2", "what": "Between the two ends of its descents, Si2–O6 forms, H5–O6 forms, Si2–H5 breaks, O6–O7 breaks, H21 moves from O6 to O11, H23 moves from F8 to O7, H24 moves from O9 to F8 and H28 moves from O11 to O9.", "unstable_mode_per_cm": "928i", "that_mode_mostly_changes": ["H5–O6", "Si2–H5", "F8–H23", "O7–H23"], "free_energy_at_25_C_kJ_per_mol": {"ωB97M-V": 163.5, "PBE0-D3(BJ)": 129.9, "r²SCAN-D4": 91.9, "LC-ωPBE-D3(BJ)": 182.0, "ωB97M-V in C-PCM": 168.7}, "energy_without_thermal_terms_by_ωB97M-V_kJ_per_mol": 124.3, "centre": "Si2", "centre's_charge": 0.04, "centre's_neighbours": [{"atoms": "Si2–H5", "group": "H, which leaves", "length_ang": 1.602, "bond_order": 0.61, "charge": 0.02}, {"atoms": "Si2–Si1", "group": "SiH₃", "length_ang": 2.347, "bond_order": 0.99, "charge": 0.44, "angle_from_the_leaving_atom": 105}, {"atoms": "Si2–Si3", "group": "SiH₃", "length_ang": 2.349, "bond_order": 0.98, "charge": 0.45, "angle_from_the_leaving_atom": 102}, {"atoms": "Si2–Si4", "group": "SiH₃", "length_ang": 2.35, "bond_order": 0.99, "charge": 0.42, "angle_from_the_leaving_atom": 106}, {"atoms": "Si2–O6", "group": "OH(O)", "length_ang": 2.898, "bond_order": 0.13, "charge": -0.43, "hydrogen_bonds_accepted": 0, "angle_from_the_leaving_atom": 10}], "other_changing_bonds": [{"atoms": "H5–O6", "length_ang": 1.351, "bond_order": 0.31}, {"atoms": "O6–O7", "length_ang": 1.77, "bond_order": 0.62}, {"atoms": "O7–H23", "length_ang": 1.166, "bond_order": 0.47}, {"atoms": "F8–H23", "length_ang": 1.186, "bond_order": 0.37}]}], "net_reaction": {"about": "That bond's reaction with the neutral reagent, between separate molecules in the continuum with no explicit water, each at 1 mol/L but for water, which is pure. The path's own products may differ from these, as by taking up water. Against eight measured equilibria, ωB97M-V's net reactions are 28 kJ/mol (109%) too favourable for the four in which HF replaces a borate's OH, and 6 (47%) off on average for the rest.", "smiles": "OO + [SiH3][SiH]([SiH3])[SiH3] >> O + O[Si]([SiH3])([SiH3])[SiH3]", "free_energy_at_25_C_kJ_per_mol": {"ωB97M-V": -391.8, "PBE0-D3(BJ)": -385.7, "r²SCAN-D4": -387.7, "LC-ωPBE-D3(BJ)": -392.3, "CCSD(T)": -401.8, "ωB97M-V in C-PCM": -389.2}, "energy_without_thermal_terms_by_ωB97M-V_kJ_per_mol": -408.0}, "starts_in_the_search": 11395, "doubts": ["Some of these results are doubtful; see the notes after them."], "series": ["Si–H, with H or SiH₃ on the centre, in which what changes is the number of SiH₃ groups on the centre", "Si–H, with OH or SiH₃ on the centre, in which what changes is the number of SiH₃ groups on the centre", "Si–H, with F or SiH₃ on the centre, in which what changes is the number of SiH₃ groups on the centre", "Si–H, with SiH₃ or GeH₃ on the centre, in which what changes is the number of GeH₃ groups on the centre", "M–H with three M′H₃ groups, in which what changes is the elements M and M′", "Si–H, with SiH₃ or OSiH₃ on the centre, in which what changes is the number of OSiH₃ groups on the centre", "Si(SiH₃)₃–H with each etchant"], "structures_ang": {"the separate cluster": ["Si -0.854 -2.035 -0.219", "Si -0.554 0.232 0.304", "Si -0.176 1.452 -1.663", "Si 1.281 0.477 1.745", "H 0.366 -2.557 -0.890", "H -1.093 -2.835 1.012", "H -2.010 -2.222 -1.136", "H -1.780 0.748 0.977", "H 1.048 0.942 -2.337", "H 0.017 2.896 -1.365", "H -1.322 1.314 -2.602", "H 1.491 1.907 2.096", "H 1.077 -0.292 3.001", "H 2.510 -0.028 1.078"], "the reactants' complex": ["Si -0.117 2.270 -1.800", "Si -0.381 -0.013 -1.332", "Si 1.412 -1.222 -2.241", "Si -2.412 -0.789 -2.212", "H -0.413 -0.191 0.142", "O -1.339 -0.117 2.889", "O -2.587 -0.106 2.175", "F 2.298 -1.519 1.162", "O 2.509 0.874 1.115", "O -0.156 -2.328 2.037", "O 0.271 1.974 2.040", "H -0.144 2.493 -3.270", "H 1.184 2.764 -1.277", "H -1.209 3.070 -1.185", "H 1.375 -2.645 -1.812", "H 2.716 -0.631 -1.844", "H 1.319 -1.181 -3.725", "H -2.440 -0.593 -3.686", "H -2.593 -2.237 -1.928", "H -3.557 -0.049 -1.619", "H -0.901 -0.968 2.579", "H -2.373 0.397 1.367", "H 2.380 -0.491 1.123", "H 2.641 1.199 0.210", "H 1.670 1.309 1.448", "H -0.007 -2.972 2.745", "H 0.741 -2.076 1.723", "H 0.430 2.529 2.819", "H -0.316 1.248 2.358"], "saddle 1": ["Si 0.791 2.824 -2.686", "Si 0.673 0.993 -1.112", "Si -0.412 -0.547 -2.511", "Si 2.977 0.611 -0.893", "H -0.099 1.886 -0.116", "O 0.468 -1.328 0.976", "O 0.146 0.231 0.545", "F -2.034 -0.562 3.843", "O -2.210 0.648 1.773", "O -1.789 -2.540 0.587", "O 0.625 -1.082 3.526", "H -0.564 3.280 -3.126", "H 1.543 2.505 -3.939", "H 1.451 4.034 -2.105", "H -1.871 -0.250 -2.574", "H 0.121 -0.463 -3.899", "H -0.271 -1.960 -2.059", "H 3.307 -0.656 -0.184", "H 3.621 0.562 -2.235", "H 3.617 1.723 -0.135", "H -1.367 0.502 1.257", "H -2.142 -0.060 2.951", "H -0.313 -0.952 3.791", "H 0.565 -1.243 1.996", "H -2.934 0.340 1.205", "H -2.535 -1.924 0.671", "H -1.847 -2.881 -0.321", "H 0.908 -1.901 3.964", "H -0.426 -1.789 0.812"], "the products' complex": ["Si -2.186 2.199 1.009", "Si -0.897 0.252 1.304", "Si -2.297 -1.568 1.817", "Si 0.696 0.577 2.998", "H -0.510 -0.263 -0.942", "O -0.011 -0.066 -0.090", "O -1.229 -0.623 -2.357", "F 0.907 -0.911 -4.006", "O 2.689 -0.474 -2.494", "O 2.063 -1.891 -0.274", "O 1.825 1.721 -1.168", "H -1.314 3.374 0.740", "H -2.984 2.469 2.234", "H -3.119 2.038 -0.139", "H -3.043 -1.287 3.073", "H -1.499 -2.810 2.004", "H -3.280 -1.802 0.725", "H 1.628 1.676 2.626", "H 1.490 -0.660 3.223", "H 0.008 0.941 4.264", "H 1.167 1.169 -0.687", "H -1.770 0.118 -2.671", "H -0.507 -0.717 -3.020", "H 1.716 -0.716 -3.342", "H 2.559 -1.107 -1.736", "H 1.701 -2.780 -0.405", "H 1.279 -1.313 -0.123", "H 2.487 0.409 -2.081", "H 2.432 2.044 -0.485"], "saddle 2": ["Si -2.208 1.815 1.605", "Si -1.062 -0.231 1.706", "Si -2.202 -1.944 2.838", "Si 1.195 -0.033 2.328", "H -1.056 -0.773 0.198", "O -0.584 -0.997 -1.048", "O -0.092 -1.442 -2.689", "F 2.213 -1.826 -2.418", "O 3.216 0.303 -1.241", "O -0.350 1.032 -3.699", "O 0.735 1.319 -1.197", "H -1.456 2.756 0.735", "H -2.305 2.383 2.974", "H -3.572 1.612 1.056", "H -2.312 -1.573 4.273", "H -1.448 -3.217 2.715", "H -3.562 -2.114 2.267", "H 1.764 1.239 1.820", "H 1.963 -1.177 1.776", "H 1.286 -0.051 3.811", "H -0.096 -0.109 -1.066", "H -0.215 -0.568 -3.163", "H 1.052 -1.622 -2.554", "H 2.910 -0.545 -1.656", "H 3.556 0.053 -0.368", "H 0.255 1.242 -4.427", "H 0.087 1.377 -2.886", "H 1.694 1.058 -1.137", "H 0.595 2.031 -0.554"]}, "notes_on_the_results": {"doubts": ["By r²SCAN-D4, saddle 2 is lower than saddle 1, so its own lowest path would cross that one."]}, "run_times": ["search by a learned potential (OrbMol-v2) plus a model of solvation, 2 runs (29 atoms): 566 to 1,026 s each on 32 vCPUs (AMD EPYC, Intel Xeon).", "convergence of saddles, with the descents to their ends, by B3LYP-D4 in C-PCM water, in PySCF, 2 runs (29 atoms): 977 to 1,376 s each on 8 vCPUs (AMD EPYC, Intel Xeon).", "relaxation of the lowest candidates by B3LYP-D4 in C-PCM water, in PySCF, 2 runs (29 atoms): 415 to 448 s each on 8 vCPUs (AMD EPYC).", "vibrations by B3LYP-D4 in C-PCM water, in PySCF, 4 runs (29 atoms): 550 to 710 s each on 32 vCPUs (AMD EPYC, Intel Xeon).", "def2-TZVPD single points in PySCF, in four functionals in SMD water, and in ωB97M-V also in C-PCM and a vacuum, 10 runs (3 to 29 atoms): 18 to 1,133 s each on 4 vCPUs (AMD EPYC).", "search by a learned potential (OrbMol-v2) plus a model of solvation, 4 runs (14 to 15 atoms): 21 to 381 s each on 16 vCPUs (AMD EPYC).", "relaxation of the lowest candidates by B3LYP-D4 in C-PCM water, in PySCF, 6 runs (3 to 15 atoms): 17 to 161 s each on 4 vCPUs (AMD EPYC).", "vibrations by B3LYP-D4 in C-PCM water, in PySCF, 2 runs (14 to 15 atoms): 98 to 125 s each on 16 vCPUs (AMD EPYC).", "vibrations by B3LYP-D4 in C-PCM water, in PySCF, 4 runs (3 to 15 atoms): 7 to 336 s each on 4 vCPUs (AMD EPYC).", "search by a learned potential (OrbMol-v2) plus a model of solvation, 2 runs (3 to 4 atoms): 10 to 60 s each on 4 vCPUs (AMD EPYC)."]}